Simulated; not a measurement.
{"formula": "Mg2AuGa2", "space_group": "C2/m", "property": "optical response and colour of a metal", "method": {"name": "r²SCAN", "program": "dft", "known_error": "In our tests on 21 metals, its reflectance near 633 nm missed the measured one by 4 percentage points in the median, but by 19 to 28 in copper, TiN and AuAl₂, and in an earlier test by 38 in VN."}, "notes": ["The spectrum is that of independent particles, without local fields or spin–orbit coupling. The free electrons' damping isn't calculated, but taken as 0.1 eV. The transitions between bands are smeared by 0.1 eV, and their lifetimes, which would smooth peaks and dips, are left out.", "A reflectance is a flat surface's at normal incidence, and the colour is that of its mirror reflection in daylight. They and ε are means over polarisations. The film is free-standing and has that mean ε, and the sunlight is AM1.5G. The sphere is far smaller than the wavelength, and a value for a range is a mean over photon energy. The dip is the lowest clear local minimum from 390 to 750 nm, and its place is only rough.", "r²SCAN puts the filled d bands of Au too high, so any transitions from them begin too low, in a true metal by some tenths of an eV.", "The lowest plasmon is taken as the first energy at which ε₁ rises through zero with an ε₂ under 2, or under 5 if that zero is sharp. The strongest peak of energy loss can lie far higher. Over 8 eV ε₁ often grazes zero, so the plasmon can be many eV wide, and another zero could have counted. Its energy hasn't been tested against measurement."], "structure": {"cell": {"a": 12.749, "b": 3.643, "c": 8.478, "beta": 109.28}, "sites": [["Mg", "4i", 0.1446, 0, 0.4899], ["Mg", "4i", 0.1449, 0, 0.9064], ["Au", "4i", 0.2422, 0, 0.2437], ["Ga", "4i", 0.42, 0, 0.8457], ["Ga", "4i", 0.4593, 0, 0.3445]], "relaxed_in": "r²SCAN", "starting_structure": "a calculated one from the Alexandria database"}, "values": {"unscreened_plasma_energy_of_free_electrons_eV": 5.98, "least_unscreened_plasma_energy_over_polarisations_eV": 4.84, "polarisation_of_plasmon_and_onset": "in the direction in which the crystal conducts best", "lowest_plasmon_eV": 12.36, "interband_onset_eV": null, "reflectance_percent": {"450 nm": 71, "550 nm": 67, "633 nm": 65, "650 nm": 65}, "permittivity_at_633_nm": {"ε1": -3.3, "ε2": 28}, "dip_in_reflectance": {"wavelength_nm": 620, "reflectance_percent": 65}, "interband_ε2": {"0.5 eV": 97, "0.75 eV": 53, "1 eV": 34, "1.25 eV": 28, "1.5 eV": 22, "2 eV": 29, "3 eV": 14, "5 eV": 3.2}, "plasmonic_quality_−ε1/ε2_at_633_nm": 0.12, "colour_CIELAB": {"L*": 86, "a*": -1, "b*": -3, "C*": 3}, "sunlight_absorbed_by_an_opaque_piece_percent": 29, "daylight_through_a_10_nm_film_percent": 13, "width_of_hyperbolic_range_eV": 0.0, "absorption_of_a_small_sphere_in_water_um2_per_um3": {"400 to 700 nm": 10, "700 to 1350 nm": 3.8}, "mean_interband_ε2_from_800_to_2500_nm": 42}, "ground_state": {"method": "r²SCAN", "program": "dft", "energy_above_hull_meV_per_atom": 22, "magnetic_order": "none"}, "notes_on_the_results": {"notes": ["The free electrons' plasma energy is 5.98 eV (7.4 along b, 5.4 at 34° from a and 4.8 at 54° from c). The plasmon is given for light polarised in the direction in which the crystal conducts best. With the transitions between bands, the lowest plasmon lies at 12.36 eV, where that polarisation's ε₁ rises through zero and ε₂, with the free electrons' part, is 0.81.", "Up to 8 eV, the mean ε₂ of the transitions between bands has a local peak of 30 at 2.1 eV. For light polarised in the direction in which the crystal conducts best, the ε₂ of the transitions between bands is already over 1 at 0.3 eV, the lowest energy that is looked at, so no onset is given. A clear window, in which it stays under 1 just above the plasmon, is looked for only where the plasmon lies under 5 eV.", "At 633 nm, by axis, ε is −13 + 14i along b, −0.86 + 34i along a and 3.6 + 37i perpendicular to the ab plane. Depending on the polarisation, the reflectance runs from 62 to 70%, a contrast of 8 points.", "The absorption of a small sphere of it in water has no strong, clear peak between 0.5 and 5 eV, but rises to 132 μm² per μm³ by 5 eV. The sphere's plasmon needs ε₁ near −3.5 and a small ε₂.", "From 1.53 eV to 2.04 eV, ε₁ is negative for one polarisation and positive for another. But to count as hyperbolic it has to be larger in size than ε₂ in both, and no such range is 0.05 eV wide. Within that stretch it comes nearest at 1.83 eV, where ε is −16 + 14i along b and 5.8 + 31i nearly perpendicular to the ab plane."]}, "run_times": {"this_property": ["r²SCAN single point with independent-particle optics (10 atoms, 400 k-points, 123 bands, k·p interpolation between the k-points): 30 s on 16 vCPUs (AMD EPYC)."]}}